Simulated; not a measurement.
{"formula": "Fe3Ni7", "space_group": "C2/m", "property": "plasma frequency and Fermi velocity", "method": {"name": "r²SCAN", "program": "The DFT code and BoltzTraP2 26.3.1", "known_error": "In our tests on 28 metals, its plasma frequencies missed the measured ones by 13% in the median and were mostly too high, most of all in the magnets Fe and FeSn, at 1.7 and 2.6 times the measured."}, "notes": ["BoltzTraP2 interpolated the bands from 4129 irreducible k-points. The sums over the Fermi surface are at 300 K, without spin–orbit coupling. The plasma frequency is Drude's, unscreened. All electrons are taken to have one mean free path λ, which isn't calculated. Correlations that make electrons heavier are left out.", "These are the figures of the magnetic order that is given, and can change much with that order.", "The remaining notes are on the crystal's structure and ground state.", "r²SCAN puts the magnetic metals Cr, Fe and Co too low in energy beside many of their compounds, so one that has been made can seem unstable, most of all where that element is among its competing phases.", "r²SCAN can give a metal moments that are too large, or that the real one lacks, and can choose the wrong order."], "structure": {"cell": {"a": 12.756, "b": 3.531, "c": 4.97, "beta": 102.17}, "sites": [["Fe", "2a", 0, 0, 0], ["Fe", "4i", 0.1968, 0, 0.6117], ["Ni", "2c", 0, 0, 0.5], ["Ni", "4i", 0.2003, 0, 0.1079], ["Ni", "4i", 0.3993, 0, 0.6935], ["Ni", "4i", 0.4014, 0, 0.1967]], "relaxed_in": "r²SCAN", "starting_structure": "a calculated one from the Alexandria database"}, "values": {"plasma_frequency_eV": 6.08, "rms_fermi_velocity_1e5_m_per_s": 5.26, "resistivity_times_mean_free_path_1e-16_ohm_m2": 10.1, "lowest_plasma_frequency_eV": 5.9, "highest_plasma_frequency_eV": 6.28, "resistivity_times_mean_free_path_along_best_axis_1e-16_ohm_m2": 8.93, "resistivity_times_mean_free_path_along_worst_axis_1e-16_ohm_m2": 12.4, "spin_polarisation_of_current_percent": 81}, "ground_state": {"method": "r²SCAN", "program": "dft", "energy_above_hull_meV_per_atom": 14, "magnetic_order": "ferromagnetic"}, "notes_on_the_results": {"notes": ["The plasma frequency is 6.28 eV at 4° from c, 6.06 along b and 5.90 at 4° from the normal to the bc plane, with a root mean square of 6.08.", "The resistivity times λ is 8.93 × 10⁻¹⁶ Ω m² along b, 9.53 along c and 12.4 normal to the bc plane, with a harmonic mean of 10.1.", "The mean plasma frequency is 5.79 eV for the majority spin and 1.87 eV for the minority spin, which add in squares. In these sums the two spins have 0.14 and 0.43 states per eV and atom, with root-mean-square velocities of 10.2 and 1.86 × 10⁵ m/s. With one relaxation time, the current's spin polarisation is 81%, in favour of the majority spin."]}, "run_times": {"this_property": ["r²SCAN single point with band energies, 21 runs (10 atoms, 864 k-points, spin-polarised): from 23 s (bands at 375 k-points) to 45 s (bands at 376 k-points) on 16 vCPUs (AMD EPYC), summing to 12 min.", "BoltzTraP2, band interpolation and Boltzmann transport, 3 runs (10 atoms): from 45 s (16 bands, 514 irreducible k-points) to 56 s (16 bands, 1,403 irreducible k-points) on 4 vCPUs (Intel Xeon), summing to 2.5 min.", "BoltzTraP2, band interpolation and Boltzmann transport (10 atoms, 16 bands, 4,129 irreducible k-points): 82 s on 32 vCPUs (AMD EPYC).", "Together these used 4.2 vCPU-hours."]}}